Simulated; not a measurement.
{"formula": "La2Y3Sc", "space_group": "C2/c", "property": "magnetic ground state among collinear orders", "method": {"name": "r²SCAN", "program": "dft", "known_error": "On metals with no moment on V to Ni or in an f shell in our tests, it told rightly whether a magnet has a net moment or is an antiferromagnet in 4 of 7, gave moments to 7 of 18 that have no magnetic order, and made weak magnets' moments several times too large. Its competing phases and elements may have used any of our builds. Put on one zero, their energies agreed within 0.13 meV per atom in nine of ten, but about one magnetic run in fifty ended in another state."}, "notes": ["The moments are spins alone, and a site's is that within a sphere whose radius is about 0.4 of its atom's shortest bond.", "A label such as Y1 counts that element's sites, in the structure's order.", "r²SCAN can give a metal moments that are too large, or that the real one lacks, and can choose the wrong order."], "caution": "Some of these results are doubtful; see the notes after them.", "values": {"magnetic_order": "antiferromagnetic", "kind_of_order_is_decided_in_this_method": false, "net_moment_μB_per_formula_unit": 0.0, "site_moments_μB": {"Y1": [0.11, -0.11], "Y2": [0.12, -0.12], "Sc": [0.26, -0.26]}, "list_of_orders": [{"order": "parallel spins on Sc with Y2 opposed", "energy_meV_per_magnetic_atom": 0}, {"order": "spins opposed in all of the Sc–Y1 pairs at 3.26 Å, half of the Sc–Y2 pairs at 3.27 Å, all at 3.42 Å, all of the Y1–Y2 pairs at 3.56 Å and half of the Sc–Sc pairs at 4.83 Å", "energy_meV_per_magnetic_atom": 1.9}, {"order": "spins opposed in none of the Sc–Y1 pairs at 3.26 Å, none of the Sc–Y2 pairs at 3.27 Å, all at 3.42 Å, all of the Y1–Y2 pairs at 3.56 Å and all of the Sc–Sc pairs at 4.83 Å", "energy_meV_per_magnetic_atom": 23}]}, "structure": {"cell": {"a": 9.056, "b": 9.982, "c": 9.061, "beta": 100.66}, "sites": [["La", "8f", 0.1252, 0.2481, 0.1258], ["Y", "4e", 0, 0.9071, 0.25], ["Y", "8f", 0.2411, 0.4208, 0.5015], ["Sc", "4e", 0, 0.5813, 0.25]], "relaxed_in": "r²SCAN", "starting_structure": "a calculated one from the Alexandria database"}, "ground_state": {"method": "r²SCAN", "program": "dft", "energy_above_hull_meV_per_atom": 94}, "notes_on_the_results": {"notes": ["By their coarse meshes of k-points, the list's energies can be several meV off.", "The magnetic order is undecided, since the lowest states are too close to rank with confidence. The values are for one of them. Spins are opposed in half of the Sc–Sc pairs at 4.81 Å and in none at 6.69 Å. The spins form (1 1 −1) layers 1.9 to 3.8 Å apart, two up and two down.", "This is the lowest state found from 11 collinear starts. The list's distances and energies, per Sc, are from rougher runs with fewer k-points, on the structure relaxed from parallel spins. The order that ends lowest has half of Sc–Sc at 4.83 Å opposed. With the two compared states relaxed and with the full k-points, this state lies 2.8 meV per Sc below the state whose large Sc spins are parallel. The list leaves out further states, from +41 up.", "In its magnetic order, a distortion shifts atoms by up to 0.07 Å, which is averaged out in the structure that is given."]}}